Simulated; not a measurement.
{"formula": "La2O(CN2)2", "space_group": "C2/c", "property": "spin–orbit splittings at the band edges", "method": {"name": "r²SCAN with spin–orbit coupling", "program": "dft", "known_error": "In our tests on 11 semiconductors with no atom heavier than tellurium, r²SCAN's split-off energies were typically 5% under the measured ones (in Carrier and Wei, arXiv:cond-mat/0403409), while its gaps are usually too narrow, and its spin splittings have had only one test against measurement (Sakano et al., arXiv:1205.3005)."}, "notes": ["The bands, and so the gap, were made self-consistent with spin–orbit coupling, with no atom moved.", "The crystal has an inversion, which with time reversal keeps every level twofold, so no band's spins are split.", "Coordinates of k are in the reciprocal axes of the conventional cell.", "The remaining notes are on the crystal's structure and ground state.", "The gap in r²SCAN is typically 20 to 30% too narrow, by our tests."], "values": {"r²SCAN_gap_without_the_coupling_eV": 3.7, "r²SCAN_gap_with_the_coupling_eV": 3.69, "valence_top_at": "zone-boundary point k = (0.5, 0.5, −0.5)", "conduction_bottom_at": "near k = (0.25, 0, −0.33)", "valence_spin_splitting_meV": 0, "valence_spin_splitting_coefficient_α_eV_Å": 0, "conduction_spin_splitting_meV": 0, "conduction_spin_splitting_coefficient_α_eV_Å": 0}, "structure": {"cell": {"a": 13.54, "b": 6.261, "c": 6.108, "beta": 104.75}, "sites": [["La", "8f", 0.1006, 0.2145, 0.0753], ["C", "8f", 0.1526, 0.2737, 0.6116], ["O", "4e", 0, 0.974, 0.25], ["N", "8f", 0.0922, 0.3823, 0.4704], ["N", "8f", 0.2084, 0.1583, 0.7524]], "relaxed_in": "r²SCAN", "starting_structure": "a measured one from the Crystallography Open Database"}, "ground_state": {"method": "r²SCAN", "program": "dft", "energy_above_hull_meV_per_atom": 0, "magnetic_order": "none"}, "notes_on_the_results": {"notes": ["Without the coupling, neither edge is a threefold level that lies clear of the other bands, so no split-off energy is given."]}, "run_times": {"this_property": ["r²SCAN+SOC single point with band energies (18 atoms, 48 k-points, with a search for the band edges): 5.3 min on 16 vCPUs (Intel Xeon)."]}}